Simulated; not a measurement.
{"formula": "K4ScPu3O12", "space_group": "I4/m", "property": "electric field gradients and quadrupole couplings", "method": {"name": "r²SCAN+U (U = 1 eV on Pu)", "program": "dft", "known_error": "In our tests on 74 crystals, none a known magnet or with a U, 83 quadrupole couplings lay typically 10% from the measured ones, but small ones can be far off, and in four salts with nearly degenerate d orbitals Fe's Mössbauer splittings were mostly 1.6 to 3 times too large."}, "notes": ["The gradients are for atoms at rest. Vzz is the tensor's principal value of largest size. A coupling is the size of eQVzz/h, for the isotope's tabulated quadrupole moment Q (Stone, IAEA, INDC(NDS)-0833, 2021). A site's number counts its element's sites in the structure's order.", "Spin–orbit coupling is left out, which can move the gradients at and beside Pu. In our tests it moved some heavy elements' by next to nothing, and Bi's in Bi₂Se₃ by over half.", "The remaining notes are on the crystal's structure and ground state.", "With spin–orbit coupling a gap in r²SCAN+U is usually too narrow, so it needn't be nearer the real one than the gap without.", "r²SCAN+U can choose the wrong magnetic order, or give one to a crystal that really has none.", "With a U, an order of the f orbitals can distort a crystal far more than it really does."], "caution": "Some of these results are doubtful; see the notes after them.", "structure": {"cell": {"a": 8.392, "c": 8.399}, "sites": [["K", "8f", 0.25, 0.25, 0.25], ["Sc", "2a", 0, 0, 0], ["Pu", "2b", 0, 0, 0.5], ["Pu", "4c", 0, 0.5, 0], ["O", "4d", 0, 0.5, 0.25], ["O", "4e", 0, 0, 0.2527], ["O", "8h", 0.0014, 0.261, 0], ["O", "8h", 0.2444, 0.5053, 0]], "relaxed_in": "r²SCAN+U (U = 1 eV on Pu)", "starting_structure": "a calculated one from the Alexandria database"}, "values": {"sites": {"K": {"Vzz_1e21_V_per_m2": 0.42, "asymmetry": 0.53, "Vzz_axis": "towards a neighbouring O", "isotope": "39K", "quadrupole_coupling_size_MHz": 0.615, "highest_NQR_line_MHz": 0.322}, "Sc": {"Vzz_1e21_V_per_m2": -2.9, "asymmetry": 0.2, "isotope": "45Sc", "quadrupole_coupling_size_MHz": 15.4, "highest_NQR_line_MHz": 3.29}, "Pu1": {"Vzz_1e21_V_per_m2": null}, "Pu2": {"Vzz_1e21_V_per_m2": null}, "O1": {"Vzz_1e21_V_per_m2": 4.46, "asymmetry": 0.12, "isotope": "17O", "quadrupole_coupling_size_MHz": 2.76, "highest_NQR_line_MHz": 0.826}, "O2": {"Vzz_1e21_V_per_m2": 3.89, "asymmetry": 0.14, "isotope": "17O", "quadrupole_coupling_size_MHz": 2.41, "highest_NQR_line_MHz": 0.72}, "O3": {"Vzz_1e21_V_per_m2": 5.06, "asymmetry": 0.13, "isotope": "17O", "quadrupole_coupling_size_MHz": 3.13, "highest_NQR_line_MHz": 0.936}, "O4": {"Vzz_1e21_V_per_m2": 5.42, "asymmetry": 0.36, "isotope": "17O", "quadrupole_coupling_size_MHz": 3.36, "highest_NQR_line_MHz": 0.984}}}, "ground_state": {"method": "r²SCAN+U", "program": "dft", "energy_above_hull_meV_per_atom": 52, "magnetic_order": "ferrimagnetic"}, "notes_on_the_results": {"notes": ["In 10²¹ V/m², Vzz comes out as −4.38 (asymmetry 0.73) at Pu1 and +20.5 (asymmetry 0.40) at Pu2. That isn't given as a value, since the f shell may be partly filled, and this calculation can't be relied on for which of its orbitals are filled.", "The gradients are those of the magnetic state, whose order, uneven filling of the orbitals or slight distortion can give a site a gradient or an asymmetry that the structure's symmetry forbids. Where it makes a site's atoms differ, the largest is given. Vzz runs from +0.41 to +0.42 at K and from +16.7 to +20.5 at Pu2. An NQR line leaves out the hyperfine field of that order, which would split it.", "The remaining notes are on the crystal's structure and ground state.", "The crystal's structure is within 0.1 Å of space group Im-3m.", "The crystal's relaxation began in space group Im-3m with 20 atoms in the primitive cell, and didn't keep that symmetry.", "The ground state's moments on plutonium are the spins alone, without the orbital moments that spin–orbit coupling brings. The real moments on plutonium, and their order, may be quite different, or they may vanish.", "The electrons with a U may settle in several states, and this is the lowest that a search found in this cell."]}, "run_times": {"this_property": ["r²SCAN+U single point with electric field gradients (20 atoms, 150 k-points, spin-polarised): 2.3 min on 16 vCPUs (Intel Xeon)."]}}